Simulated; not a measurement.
{"formula": "FeTe2", "space_group": "Pa-3", "property": "vacancy", "of": {"defect": "Te vacancy", "charge": 0}, "method": {"name": "r²SCAN supercell, relaxed in a fixed cell", "program": "dft", "known_error": "In 25 pure metals the vacancy's energy was 0.3 eV from the measured one on average and up to 1.1 eV off; no alloy or metallic compound was checked, and of magnetic compounds only two oxides, whose O vacancies were 0.3 and 0.9 eV too high."}, "notes": ["It is in an antiferromagnetic supercell of 48 atoms that repeats every 11.5 Å.", "The values leave out spin–orbit coupling.", "The remaining notes are on the crystal's structure and ground state.", "r²SCAN can give a metal moments that are too large, or that the real one lacks, and can choose the wrong order."], "caution": "Some of these results are doubtful; see the notes after them.", "structure": {"cell": {"a": 6.667}, "sites": [["Fe", "4a", 0, 0, 0], ["Te", "8c", 0.3775, 0.3775, 0.3775]], "relaxed_in": "r²SCAN", "starting_structure": "a calculated one from the Materials Project"}, "values": {"formation_energy_with_its_atom_put_in_its_element_eV": 1.42, "the_same_with_no_atom_moved_eV": 1.81, "element_as": "trigonal Te (space group P3_121)", "change_of_net_moment_muB": 0.4}, "ground_state": {"method": "r²SCAN", "program": "dft", "energy_above_hull_meV_per_atom": 47, "magnetic_order": "antiferromagnetic"}, "notes_on_the_results": {"notes": ["Relaxing moves the nearest atoms: 3 Fe by 0.24 Å outwards; 1 Te by 0.26 Å inwards.", "A learned potential (PET-OMat) gave DFT its first guess. It also pushed the atoms around this vacancy to look for other minima, and the lowest that it reached in that way led DFT to a higher form. Also relaxed: the same site from a pushed guess, 1.03 eV higher (its largest move is Fe's 2.33 Å and its shortest new contact is Fe–Fe at 2.63 Å). That comparison is only on the relaxation's coarser k-points.", "The crystal lies above a mixture that has elemental Te, so Te's chemical potential in it may be above the element's, which would raise the energy by as much.", "The remaining notes are on the crystal's structure and ground state.", "Another structure of this formula, one from the Materials Project in space group Pnnm, lies 23 meV per atom below the crystal.", "In its magnetic order, a distortion strains the crystal by up to 0.4% and shifts atoms by up to 0.03 Å, which is averaged out in the structure that is given."]}, "run_times": {"this_property": ["The learned potential PET-OMat, relaxations of a supercell with a vacancy (47 atoms, 1 defect position): 41 s on 16 vCPUs (AMD EPYC).", "r²SCAN relaxation in a fixed cell, 3 runs (16 k-points, spin-polarised): from 3.6 min (47 atoms, 5 steps) to 5.7 min (47 atoms, 6 steps) on 16 vCPUs (AMD EPYC), summing to 13 min.", "r²SCAN single point, 3 runs (spin-polarised): from 39 s (12 atoms, 432 k-points) to 12 min (47 atoms, 108 k-points) on 16 vCPUs (AMD EPYC), summing to 17 min.", "r²SCAN single point (12 atoms, 64 k-points, spin-polarised): 35 s on 4 vCPUs (AMD EPYC).", "Together these used 8.2 vCPU-hours.", "Its runs, timed or not, include those on the perfect crystal, but not any shared ones behind its element's energy."]}}